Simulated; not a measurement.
{"material": "amorphous B₂Si₂O₇ on 4H-SiC", "family": "amorphous insulators on GaN and silicon carbide", "design": {"channel": "4H-SiC", "host": "B", "guest": "Si", "share": 0.5, "nitrogen": 0}, "what": "one periodic stack of amorphous B₂Si₂O₇ and 4H-SiC(0001), with two interfaces", "formula": "B20C120H24O82Si140", "method": "Quenched from the melt with the learned potential PET-MAD, and partly relaxed in r²SCAN with the channel's inner planes held. The barriers use this stack's line-up, HSE06 edges for the channel, and dielectric-dependent PBE0 edges for the vibrating glass. The channel is two mirrored halves, whose backs are capped with hydrogen and face each other across a gap.", "check_against_measurements": {"summary": "Barriers for holes were compared with 18 photoemission values from three groups, mostly of simple oxides on GaN. A change of insulator within one group's values was 0.63 eV off, against 1.03 eV for predicting no change, but among the metal oxides alone it was hardly better than predicting no change. Barriers for electrons failed the same check (1.6 eV off, no better than no change), and oxynitrides, the interface's own dipole and the other properties are unchecked.", "properties": {"barrier for holes": {"bar": "missed, with an error in a change of 0.63 eV, where 0.5 was allowed and predicting no change gives 1.03", "least_change_taken_as_resolved": "0.65 eV"}}, "failed": {"barrier for electrons": "an error in a change of 1.63 eV, against a bar of 0.50 and 1.60 for predicting no change"}}, "known_limit": "Against 12 measured cases on GaN and SiC, ten of this method's conduction edges were within about 0.8 eV, as often high as low. MgO's was about 3 eV too low, and that of an oxide of Al and Ti 1.5 eV too high. So a change in the barrier for electrons between insulators was no better than predicting none.", "caveats": ["By our own rule, a cell is partly crystallised if its cations' strongest Bragg peak is over half a perfect crystal's. Glassy ones have 0.15 to 0.4 of it, and some lie between.", "The hybrid's gaps of these glasses can miss those of real films by about 2 eV either way. Silica's is 9.9 eV against a measured 8.9 (Afanas'ev and Stesmans, 2000), and MgO's barriers on GaN are 2.3 eV for holes and 0.1 for electrons, against a measured 1.2 and 2.8 (Supardan and colleagues, 2019)."], "against_photoemission": "This very pair wasn't compared. In the check's SiO₂ on 4H-SiC, the insulator's conduction edge over the channel's valence edge is 0.13 eV above one group's measured value, and the barrier for holes is 0.88 eV above one group's measured value. This design may miss by another amount.", "quench_ps": 13.8, "partly_crystallised": false, "strongest_bragg_peak_of_the_cations": 0.18, "barriers_ev": {"electrons": 3.349, "holes": 3.941}, "r2scan_gap_at_one_k_point_ev": 3.122, "largest_force_left_ev_angstrom": 0.14, "structure_from_learned_potential": {"lattice_angstrom": [[9.228, 5.328, 0.0], [-9.228, 5.328, 0.0], [0.0, 0.0, 45.494]], "sites_fractional": [["Si", 0.9996, 0.5016, 0.6002], ["Si", 0.1673, 0.8377, 0.6053], ["Si", 0.9902, 0.0025, 0.6025], ["Si", 0.166, 0.3316, 0.6024], ["Si", 0.3206, 0.6598, 0.6036], ["Si", 0.329, 0.1707, 0.6037], ["Si", 0.5002, 0.5036, 0.6014], ["Si", 0.6633, 0.8308, 0.6013], ["Si", 0.5022, 0.007, 0.6032], ["Si", 0.6643, 0.3292, 0.6016], ["Si", 0.8305, 0.6625, 0.6016], ["Si", 0.8341, 0.1677, 0.6], ["C", 0.1644, 0.6718, 0.5883], ["C", 0.3326, 0.004, 0.5904], ["C", 0.1622, 0.1647, 0.5886], ["C", 0.3309, 0.5, 0.5886], ["C", 0.4928, 0.8315, 0.591], ["C", 0.498, 0.3338, 0.5891], ["C", 0.6666, 0.6668, 0.5875], ["C", 0.8272, 0.9982, 0.5868], ["C", 0.6669, 0.1665, 0.5873], ["C", 0.8304, 0.4965, 0.588], ["C", 0.9987, 0.8357, 0.5908], ["C", 0.0019, 0.3348, 0.5879], ["Si", 0.1668, 0.6685, 0.5471], ["Si", 0.3328, 0.0006, 0.5479], ["Si", 0.1659, 0.1662, 0.5471], ["Si", 0.3326, 0.5, 0.5471], ["Si", 0.4981, 0.8329, 0.5479], ["Si", 0.4993, 0.3331, 0.5472], ["Si", 0.6668, 0.6667, 0.5465], ["Si", 0.8323, 0.9994, 0.5462], ["Si", 0.6665, 0.1664, 0.5465], ["Si", 0.8326, 0.4991, 0.5467], ["Si", 0.0003, 0.8341, 0.5479], ["Si", 0.0008, 0.3336, 0.5466], ["C", 0.1667, 0.5, 0.5333], ["C", 0.3333, 0.8333, 0.5333], ["C", 0.1667, 1.0, 0.5333], ["C", 0.3333, 0.3333, 0.5333], ["C", 0.5, 0.6667, 0.5333], ["C", 0.5, 0.1667, 0.5333], ["C", 0.6667, 0.5, 0.5333], ["C", 0.8333, 0.8333, 0.5333], ["C", 0.6667, 1.0, 0.5333], ["C", 0.8333, 0.3333, 0.5333], ["C", 0.0, 0.6667, 0.5333], ["C", 0.0, 0.1667, 0.5333], ["Si", 0.1667, 0.5, 0.4917], ["Si", 0.3333, 0.8333, 0.4917], ["Si", 0.1667, 1.0, 0.4917], ["Si", 0.3333, 0.3333, 0.4917], ["Si", 0.5, 0.6667, 0.4917], ["Si", 0.5, 0.1667, 0.4917], ["Si", 0.6667, 0.5, 0.4917], ["Si", 0.8333, 0.8333, 0.4917], ["Si", 0.6667, 1.0, 0.4917], ["Si", 0.8333, 0.3333, 0.4917], ["Si", 0.0, 0.6667, 0.4917], ["Si", 0.0, 0.1667, 0.4917], ["C", 0.1667, 0.6667, 0.4778], ["C", 0.3333, 0.0, 0.4778], ["C", 0.1667, 0.1667, 0.4778], ["C", 0.3333, 0.5, 0.4778], ["C", 0.5, 0.8333, 0.4778], ["C", 0.5, 0.3333, 0.4778], ["C", 0.6667, 0.6667, 0.4778], ["C", 0.8333, 0.0, 0.4778], ["C", 0.6667, 0.1667, 0.4778], ["C", 0.8333, 0.5, 0.4778], ["C", 0.0, 0.8333, 0.4778], ["C", 0.0, 0.3333, 0.4778], ["Si", 0.1667, 0.6667, 0.4363], ["Si", 0.3333, 0.0, 0.4363], ["Si", 0.1667, 0.1667, 0.4363], ["Si", 0.3333, 0.5, 0.4363], ["Si", 0.5, 0.8333, 0.4363], ["Si", 0.5, 0.3333, 0.4363], ["Si", 0.6667, 0.6667, 0.4363], ["Si", 0.8333, 0.0, 0.4363], ["Si", 0.6667, 0.1667, 0.4363], ["Si", 0.8333, 0.5, 0.4363], ["Si", 0.0, 0.8333, 0.4363], ["Si", 0.0, 0.3333, 0.4363], ["C", 1.0, 0.5, 0.4226], ["C", 0.1667, 0.8333, 0.4226], ["C", 0.0, 0.0, 0.4226], ["C", 0.1667, 0.3333, 0.4226], ["C", 0.3333, 0.6667, 0.4226], ["C", 0.3333, 0.1667, 0.4226], ["C", 0.5, 0.5, 0.4226], ["C", 0.6667, 0.8333, 0.4226], ["C", 0.5, 1.0, 0.4226], ["C", 0.6667, 0.3333, 0.4226], ["C", 0.8333, 0.6667, 0.4226], ["C", 0.8333, 0.1667, 0.4226], ["Si", 1.0, 0.5, 0.381], ["Si", 0.1667, 0.8333, 0.381], ["Si", 0.0, 0.0, 0.381], ["Si", 0.1667, 0.3333, 0.381], ["Si", 0.3333, 0.6667, 0.381], ["Si", 0.3333, 0.1667, 0.381], ["Si", 0.5, 0.5, 0.381], ["Si", 0.6667, 0.8333, 0.381], ["Si", 0.5, 1.0, 0.381], ["Si", 0.6667, 0.3333, 0.381], ["Si", 0.8333, 0.6667, 0.381], ["Si", 0.8333, 0.1667, 0.381], ["C", 0.1667, 0.6667, 0.3671], ["C", 0.3333, 0.0, 0.3671], ["C", 0.1667, 0.1667, 0.3671], ["C", 0.3333, 0.5, 0.3671], ["C", 0.5, 0.8333, 0.3671], ["C", 0.5, 0.3333, 0.3671], ["C", 0.6667, 0.6667, 0.3671], ["C", 0.8333, 0.0, 0.3671], ["C", 0.6667, 0.1667, 0.3671], ["C", 0.8333, 0.5, 0.3671], ["C", 0.0, 0.8333, 0.3671], ["C", 0.0, 0.3333, 0.3671], ["H", 0.1667, 0.6667, 0.3436], ["H", 0.3333, 0.0, 0.3436], ["H", 0.1667, 0.1667, 0.3436], ["H", 0.3333, 0.5, 0.3436], ["H", 0.5, 0.8333, 0.3436], ["H", 0.5, 0.3333, 0.3436], ["H", 0.6667, 0.6667, 0.3436], ["H", 0.8333, 0.0, 0.3436], ["H", 0.6667, 0.1667, 0.3436], ["H", 0.8333, 0.5, 0.3436], ["H", 0.0, 0.8333, 0.3436], ["H", 0.0, 0.3333, 0.3436], ["Si", 0.0082, 0.506, 0.0014], ["Si", 0.1654, 0.8303, 0.9986], ["Si", 0.9997, 0.9974, 0.9989], ["Si", 0.1594, 0.3304, 0.9981], ["Si", 0.3384, 0.6733, 0.0021], ["Si", 0.3327, 0.1717, 0.9989], ["Si", 0.5083, 0.5143, 0.9987], ["Si", 0.6681, 0.8418, 0.0031], ["Si", 0.5008, 0.0034, 0.0015], ["Si", 0.6683, 0.3363, 0.999], ["Si", 0.8322, 0.6665, 0.0008], ["Si", 0.8352, 0.1755, 0.0007], ["C", 0.1713, 0.6719, 0.0151], ["C", 0.3312, 0.0023, 0.0123], ["C", 0.1649, 0.1671, 0.0128], ["C", 0.3325, 0.4995, 0.0116], ["C", 0.5015, 0.8386, 0.0167], ["C", 0.502, 0.3403, 0.012], ["C", 0.6703, 0.6739, 0.0151], ["C", 0.8381, 0.0072, 0.0136], ["C", 0.6665, 0.1704, 0.0139], ["C", 0.8358, 0.5011, 0.0135], ["C", 0.001, 0.8327, 0.0133], ["C", 0.002, 0.3376, 0.0148], ["Si", 0.1675, 0.668, 0.0559], ["Si", 0.3323, 0.0, 0.0548], ["Si", 0.1661, 0.1668, 0.0547], ["Si", 0.3328, 0.499, 0.0546], ["Si", 0.5, 0.8342, 0.0568], ["Si", 0.5003, 0.3348, 0.0545], ["Si", 0.6671, 0.6675, 0.0559], ["Si", 0.8348, 0.0016, 0.0554], ["Si", 0.6667, 0.1676, 0.0555], ["Si", 0.8336, 0.4998, 0.0552], ["Si", 0.0004, 0.8333, 0.0551], ["Si", 0.0007, 0.334, 0.0557], ["C", 0.1667, 0.5, 0.0691], ["C", 0.3333, 0.8333, 0.0691], ["C", 0.1667, 1.0, 0.0691], ["C", 0.3333, 0.3333, 0.0691], ["C", 0.5, 0.6667, 0.0691], ["C", 0.5, 0.1667, 0.0691], ["C", 0.6667, 0.5, 0.0691], ["C", 0.8333, 0.8333, 0.0691], ["C", 0.6667, 1.0, 0.0691], ["C", 0.8333, 0.3333, 0.0691], ["C", 0.0, 0.6667, 0.0691], ["C", 0.0, 0.1667, 0.0691], ["Si", 0.1667, 0.5, 0.1107], ["Si", 0.3333, 0.8333, 0.1107], ["Si", 0.1667, 1.0, 0.1107], ["Si", 0.3333, 0.3333, 0.1107], ["Si", 0.5, 0.6667, 0.1107], ["Si", 0.5, 0.1667, 0.1107], ["Si", 0.6667, 0.5, 0.1107], ["Si", 0.8333, 0.8333, 0.1107], ["Si", 0.6667, 1.0, 0.1107], ["Si", 0.8333, 0.3333, 0.1107], ["Si", 0.0, 0.6667, 0.1107], ["Si", 0.0, 0.1667, 0.1107], ["C", 0.1667, 0.6667, 0.1246], ["C", 0.3333, 0.0, 0.1246], ["C", 0.1667, 0.1667, 0.1246], ["C", 0.3333, 0.5, 0.1246], ["C", 0.5, 0.8333, 0.1246], ["C", 0.5, 0.3333, 0.1246], ["C", 0.6667, 0.6667, 0.1246], ["C", 0.8333, 0.0, 0.1246], ["C", 0.6667, 0.1667, 0.1246], ["C", 0.8333, 0.5, 0.1246], ["C", 0.0, 0.8333, 0.1246], ["C", 0.0, 0.3333, 0.1246], ["Si", 0.1667, 0.6667, 0.166], ["Si", 0.3333, 0.0, 0.166], ["Si", 0.1667, 0.1667, 0.166], ["Si", 0.3333, 0.5, 0.166], ["Si", 0.5, 0.8333, 0.166], ["Si", 0.5, 0.3333, 0.166], ["Si", 0.6667, 0.6667, 0.166], ["Si", 0.8333, 0.0, 0.166], ["Si", 0.6667, 0.1667, 0.166], ["Si", 0.8333, 0.5, 0.166], ["Si", 0.0, 0.8333, 0.166], ["Si", 0.0, 0.3333, 0.166], ["C", 1.0, 0.5, 0.1798], ["C", 0.1667, 0.8333, 0.1798], ["C", 0.0, 0.0, 0.1798], ["C", 0.1667, 0.3333, 0.1798], ["C", 0.3333, 0.6667, 0.1798], ["C", 0.3333, 0.1667, 0.1798], ["C", 0.5, 0.5, 0.1798], ["C", 0.6667, 0.8333, 0.1798], ["C", 0.5, 1.0, 0.1798], ["C", 0.6667, 0.3333, 0.1798], ["C", 0.8333, 0.6667, 0.1798], ["C", 0.8333, 0.1667, 0.1798], ["Si", 1.0, 0.5, 0.2214], ["Si", 0.1667, 0.8333, 0.2214], ["Si", 0.0, 0.0, 0.2214], ["Si", 0.1667, 0.3333, 0.2214], ["Si", 0.3333, 0.6667, 0.2214], ["Si", 0.3333, 0.1667, 0.2214], ["Si", 0.5, 0.5, 0.2214], ["Si", 0.6667, 0.8333, 0.2214], ["Si", 0.5, 1.0, 0.2214], ["Si", 0.6667, 0.3333, 0.2214], ["Si", 0.8333, 0.6667, 0.2214], ["Si", 0.8333, 0.1667, 0.2214], ["C", 0.1667, 0.6667, 0.2352], ["C", 0.3333, 0.0, 0.2352], ["C", 0.1667, 0.1667, 0.2352], ["C", 0.3333, 0.5, 0.2352], ["C", 0.5, 0.8333, 0.2352], ["C", 0.5, 0.3333, 0.2352], ["C", 0.6667, 0.6667, 0.2352], ["C", 0.8333, 0.0, 0.2352], ["C", 0.6667, 0.1667, 0.2352], ["C", 0.8333, 0.5, 0.2352], ["C", 0.0, 0.8333, 0.2352], ["C", 0.0, 0.3333, 0.2352], ["H", 0.1667, 0.6667, 0.2588], ["H", 0.3333, 0.0, 0.2588], ["H", 0.1667, 0.1667, 0.2588], ["H", 0.3333, 0.5, 0.2588], ["H", 0.5, 0.8333, 0.2588], ["H", 0.5, 0.3333, 0.2588], ["H", 0.6667, 0.6667, 0.2588], ["H", 0.8333, 0.0, 0.2588], ["H", 0.6667, 0.1667, 0.2588], ["H", 0.8333, 0.5, 0.2588], ["H", 0.0, 0.8333, 0.2588], ["H", 0.0, 0.3333, 0.2588], ["O", 0.1762, 0.8449, 0.6413], ["Si", 0.7017, 0.8283, 0.6717], ["O", 0.4942, 0.2123, 0.9264], ["O", 0.0439, 0.9661, 0.9041], ["O", 0.6168, 0.0252, 0.7588], ["O", 0.3699, 0.8788, 0.7705], ["O", 0.7373, 0.4504, 0.7702], ["O", 0.0147, 0.5055, 0.6358], ["O", 0.9703, 0.1822, 0.7408], ["O", 0.1727, 0.1018, 0.8621], ["O", 0.7313, 0.9316, 0.7288], ["O", 0.5063, 0.8328, 0.9189], ["O", 0.9159, 0.9953, 0.8644], ["B", 0.3868, 0.2338, 0.9372], ["O", 0.0802, 0.28, 0.7869], ["Si", 0.932, 0.9563, 0.9297], ["O", 0.7695, 0.7, 0.7846], ["O", 0.6658, 0.8217, 0.6365], ["B", 0.0795, 0.2887, 0.7571], ["O", 0.1818, 0.4141, 0.7434], ["O", 0.9942, 0.9765, 0.9633], ["Si", 0.9766, 0.2517, 0.9417], ["O", 0.9132, 0.472, 0.8705], ["O", 0.5193, 0.042, 0.6388], ["Si", 0.2454, 0.2582, 0.6616], ["Si", 0.3059, 0.789, 0.8413], ["B", 0.5884, 0.1753, 0.6528], ["O", 0.4769, 0.4078, 0.8691], ["O", 0.8244, 0.6364, 0.6364], ["O", 0.6263, 0.5361, 0.9146], ["O", 0.8229, 0.7854, 0.6796], ["B", 0.8212, 0.8403, 0.7931], ["B", 0.865, 0.9965, 0.8367], ["O", 0.319, 0.1868, 0.64], ["B", 0.2064, 0.2152, 0.8434], ["O", 0.8259, 0.3417, 0.6939], ["O", 0.5253, 0.0901, 0.7992], ["Si", 0.1817, 0.5653, 0.7424], ["O", 0.5263, 0.2136, 0.8416], ["B", 0.2111, 0.8736, 0.6713], ["O", 0.322, 0.1746, 0.9634], ["Si", 0.3689, 0.6995, 0.9021], ["O", 0.843, 0.2018, 0.9653], ["B", 0.371, 0.8103, 0.7068], ["O", 0.1289, 0.2855, 0.8437], ["O", 0.1306, 0.1468, 0.6848], ["Si", 0.9791, 0.5376, 0.8385], ["B", 0.0434, 0.0212, 0.8767], ["O", 0.5007, 0.3784, 0.7546], ["Si", 0.7435, 0.5491, 0.7984], ["O", 0.9933, 0.3684, 0.917], ["Si", 0.9723, 0.4953, 0.6979], ["O", 0.3658, 0.7031, 0.9668], ["O", 0.6527, 0.8539, 0.9675], ["Si", 0.0147, 0.2746, 0.8189], ["O", 0.0225, 0.5299, 0.7316], ["O", 0.2768, 0.6229, 0.639], ["O", 0.8747, 0.576, 0.8198], ["O", 0.201, 0.6289, 0.7754], ["B", 0.0919, 0.0151, 0.6976], ["O", 0.0421, 0.5229, 0.9662], ["O", 0.3735, 0.756, 0.8695], ["O", 0.3694, 0.7489, 0.8128], ["Si", 0.4609, 0.4565, 0.9014], ["B", 0.8704, 0.065, 0.65], ["O", 0.7808, 0.8033, 0.9268], ["B", 0.683, 0.2771, 0.7015], ["O", 0.6505, 0.5087, 0.6822], ["O", 0.5424, 0.5601, 0.9636], ["O", 0.8438, 0.1625, 0.6359], ["O", 0.962, 0.0195, 0.6377], ["O", 0.7355, 0.3285, 0.9134], ["B", 0.6308, 0.3759, 0.7506], ["O", 0.5044, 0.5166, 0.6367], ["O", 0.3119, 0.6847, 0.7226], ["Si", 0.9007, 0.443, 0.9051], ["O", 0.2414, 0.1773, 0.7493], ["B", 0.3137, 0.7521, 0.7859], ["O", 0.1144, 0.5116, 0.6805], ["O", 0.9255, 0.1029, 0.924], ["O", 0.1313, 0.689, 0.842], ["O", 0.9386, 0.6199, 0.6869], ["Si", 0.8998, 0.0083, 0.7407], ["B", 0.3667, 0.2756, 0.7513], ["Si", 0.101, 0.656, 0.9421], ["O", 0.5816, 0.1797, 0.6825], ["O", 0.123, 0.3086, 0.9624], ["O", 0.1717, 0.3222, 0.6386], ["O", 0.3496, 0.3196, 0.9219], ["B", 0.6353, 0.2913, 0.9347], ["O", 0.6357, 0.2963, 0.7281], ["B", 0.1399, 0.5476, 0.6516], ["O", 0.3612, 0.9611, 0.8395], ["Si", 0.6928, 0.6443, 0.9425], ["O", 0.6554, 0.3044, 0.6373], ["O", 0.2988, 0.83, 0.6839], ["Si", 0.4852, 0.3399, 0.8381], ["Si", 0.812, 0.6338, 0.6716], ["O", 0.5488, 0.6885, 0.6833], ["O", 0.3923, 0.5618, 0.9013], ["O", 0.87, 0.1172, 0.8248], ["Si", 0.5129, 0.527, 0.6722], ["O", 0.8155, 0.6518, 0.9651], ["O", 0.8053, 0.8675, 0.8219], ["Si", 0.5087, 0.8479, 0.9536], ["O", 0.5048, 0.9896, 0.9655], ["O", 0.1539, 0.9373, 0.6881], ["B", 0.6166, 0.953, 0.7335], ["O", 0.96, 0.6005, 0.9211], ["O", 0.1513, 0.8013, 0.9625], ["B", 0.468, 0.0848, 0.8267], ["O", 0.993, 0.9632, 0.7198], ["O", 0.2236, 0.6721, 0.919], ["O", 0.6723, 0.3377, 0.9634], ["O", 0.9891, 0.4098, 0.8217], ["O", 0.5939, 0.468, 0.8166], ["O", 0.512, 0.913, 0.7125], ["O", 0.7922, 0.0049, 0.6752], ["B", 0.5032, 0.9981, 0.7765], ["O", 0.8925, 0.9509, 0.7739], ["O", 0.3627, 0.3895, 0.6826], ["O", 0.322, 0.2625, 0.8247]]}, "structure_after_r2scan": {"lattice_angstrom": [[9.228, 5.328, 0.0], [-9.228, 5.328, 0.0], [0.0, 0.0, 45.494]], "sites_fractional": [["Si", 0.0004, 0.4997, 0.6002], ["Si", 0.1694, 0.8351, 0.6051], ["Si", 0.9912, 0.0008, 0.6024], ["Si", 0.1669, 0.3297, 0.6024], ["Si", 0.3225, 0.6581, 0.6032], ["Si", 0.3297, 0.1686, 0.6033], ["Si", 0.5012, 0.5017, 0.6013], ["Si", 0.664, 0.829, 0.6014], ["Si", 0.5026, 0.0047, 0.6028], ["Si", 0.6645, 0.3275, 0.6016], ["Si", 0.8315, 0.6607, 0.6018], ["Si", 0.8342, 0.1659, 0.6001], ["C", 0.1652, 0.6697, 0.5881], ["C", 0.3331, 0.0021, 0.5902], ["C", 0.1627, 0.163, 0.5885], ["C", 0.332, 0.498, 0.5885], ["C", 0.4941, 0.8301, 0.5909], ["C", 0.4987, 0.3324, 0.589], ["C", 0.6676, 0.6654, 0.5877], ["C", 0.8276, 0.9966, 0.5868], ["C", 0.6677, 0.1652, 0.5872], ["C", 0.8311, 0.4951, 0.5881], ["C", 0.9998, 0.834, 0.5911], ["C", 0.0022, 0.333, 0.5881], ["Si", 0.1669, 0.6681, 0.547], ["Si", 0.3329, 0.0003, 0.5478], ["Si", 0.1659, 0.1658, 0.5471], ["Si", 0.3328, 0.4995, 0.5471], ["Si", 0.4983, 0.8326, 0.5478], ["Si", 0.4995, 0.3329, 0.5472], ["Si", 0.6671, 0.6664, 0.5467], ["Si", 0.8322, 0.9991, 0.5463], ["Si", 0.6668, 0.1662, 0.5465], ["Si", 0.8326, 0.4986, 0.5468], ["Si", 0.0005, 0.8338, 0.548], ["Si", 0.0009, 0.3332, 0.5467], ["C", 0.1667, 0.5, 0.5333], ["C", 0.3333, 0.8333, 0.5333], ["C", 0.1667, 1.0, 0.5333], ["C", 0.3333, 0.3333, 0.5333], ["C", 0.5, 0.6667, 0.5333], ["C", 0.5, 0.1667, 0.5333], ["C", 0.6667, 0.5, 0.5333], ["C", 0.8333, 0.8333, 0.5333], ["C", 0.6667, 1.0, 0.5333], ["C", 0.8333, 0.3333, 0.5333], ["C", 0.0, 0.6667, 0.5333], ["C", 0.0, 0.1667, 0.5333], ["Si", 0.1667, 0.5, 0.4917], ["Si", 0.3333, 0.8333, 0.4917], ["Si", 0.1667, 1.0, 0.4917], ["Si", 0.3333, 0.3333, 0.4917], ["Si", 0.5, 0.6667, 0.4917], ["Si", 0.5, 0.1667, 0.4917], ["Si", 0.6667, 0.5, 0.4917], ["Si", 0.8333, 0.8333, 0.4917], ["Si", 0.6667, 1.0, 0.4917], ["Si", 0.8333, 0.3333, 0.4917], ["Si", 0.0, 0.6667, 0.4917], ["Si", 0.0, 0.1667, 0.4917], ["C", 0.1667, 0.6667, 0.4778], ["C", 0.3333, 0.0, 0.4778], ["C", 0.1667, 0.1667, 0.4778], ["C", 0.3333, 0.5, 0.4778], ["C", 0.5, 0.8333, 0.4778], ["C", 0.5, 0.3333, 0.4778], ["C", 0.6667, 0.6667, 0.4778], ["C", 0.8333, 0.0, 0.4778], ["C", 0.6667, 0.1667, 0.4778], ["C", 0.8333, 0.5, 0.4778], ["C", 0.0, 0.8333, 0.4778], ["C", 0.0, 0.3333, 0.4778], ["Si", 0.1667, 0.6667, 0.4363], ["Si", 0.3333, 0.0, 0.4363], ["Si", 0.1667, 0.1667, 0.4363], ["Si", 0.3333, 0.5, 0.4363], ["Si", 0.5, 0.8333, 0.4363], ["Si", 0.5, 0.3333, 0.4363], ["Si", 0.6667, 0.6667, 0.4363], ["Si", 0.8333, 0.0, 0.4363], ["Si", 0.6667, 0.1667, 0.4363], ["Si", 0.8333, 0.5, 0.4363], ["Si", 0.0, 0.8333, 0.4363], ["Si", 0.0, 0.3333, 0.4363], ["C", 1.0, 0.5, 0.4226], ["C", 0.1667, 0.8333, 0.4226], ["C", 0.0, 0.0, 0.4226], ["C", 0.1667, 0.3333, 0.4226], ["C", 0.3333, 0.6667, 0.4226], ["C", 0.3333, 0.1667, 0.4226], ["C", 0.5, 0.5, 0.4226], ["C", 0.6667, 0.8333, 0.4226], ["C", 0.5, 1.0, 0.4226], ["C", 0.6667, 0.3333, 0.4226], ["C", 0.8333, 0.6667, 0.4226], ["C", 0.8333, 0.1667, 0.4226], ["Si", 1.0, 0.5, 0.381], ["Si", 0.1667, 0.8333, 0.381], ["Si", 0.0, 0.0, 0.381], ["Si", 0.1667, 0.3333, 0.381], ["Si", 0.3333, 0.6667, 0.381], ["Si", 0.3333, 0.1667, 0.381], ["Si", 0.5, 0.5, 0.381], ["Si", 0.6667, 0.8333, 0.381], ["Si", 0.5, 1.0, 0.381], ["Si", 0.6667, 0.3333, 0.381], ["Si", 0.8333, 0.6667, 0.381], ["Si", 0.8333, 0.1667, 0.381], ["C", 0.1667, 0.6667, 0.3671], ["C", 0.3333, 0.0, 0.3671], ["C", 0.1667, 0.1667, 0.3671], ["C", 0.3333, 0.5, 0.3671], ["C", 0.5, 0.8333, 0.3671], ["C", 0.5, 0.3333, 0.3671], ["C", 0.6667, 0.6667, 0.3671], ["C", 0.8333, 0.0, 0.3671], ["C", 0.6667, 0.1667, 0.3671], ["C", 0.8333, 0.5, 0.3671], ["C", 0.0, 0.8333, 0.3671], ["C", 0.0, 0.3333, 0.3671], ["H", 0.1667, 0.6667, 0.3436], ["H", 0.3333, 0.0, 0.3436], ["H", 0.1667, 0.1667, 0.3436], ["H", 0.3333, 0.5, 0.3436], ["H", 0.5, 0.8333, 0.3436], ["H", 0.5, 0.3333, 0.3436], ["H", 0.6667, 0.6667, 0.3436], ["H", 0.8333, 0.0, 0.3436], ["H", 0.6667, 0.1667, 0.3436], ["H", 0.8333, 0.5, 0.3436], ["H", 0.0, 0.8333, 0.3436], ["H", 0.0, 0.3333, 0.3436], ["Si", 0.0072, 0.5025, 0.0015], ["Si", 0.1646, 0.8267, 0.9985], ["Si", 0.9988, 0.9942, 0.9991], ["Si", 0.1588, 0.327, 0.9982], ["Si", 0.3374, 0.6699, 0.0022], ["Si", 0.3323, 0.1678, 0.999], ["Si", 0.5073, 0.5106, 0.9987], ["Si", 0.6678, 0.8386, 0.0031], ["Si", 0.5003, 0.0002, 0.0013], ["Si", 0.6677, 0.3333, 0.9992], ["Si", 0.8318, 0.6634, 0.0008], ["Si", 0.8346, 0.1719, 0.0007], ["C", 0.1706, 0.6689, 0.0151], ["C", 0.331, 0.9992, 0.0122], ["C", 0.1648, 0.1642, 0.0127], ["C", 0.3319, 0.4967, 0.0116], ["C", 0.501, 0.8358, 0.0166], ["C", 0.5013, 0.3372, 0.012], ["C", 0.6698, 0.6712, 0.015], ["C", 0.8375, 0.0043, 0.0137], ["C", 0.666, 0.1675, 0.0138], ["C", 0.8353, 0.4984, 0.0135], ["C", 0.0006, 0.83, 0.0132], ["C", 0.0012, 0.3345, 0.0148], ["Si", 0.1674, 0.6675, 0.0559], ["Si", 0.3322, 0.9992, 0.0547], ["Si", 0.166, 0.1662, 0.0547], ["Si", 0.3326, 0.4984, 0.0546], ["Si", 0.5, 0.8339, 0.0567], ["Si", 0.5001, 0.3343, 0.0545], ["Si", 0.6671, 0.6672, 0.0558], ["Si", 0.8347, 0.0011, 0.0553], ["Si", 0.6666, 0.1669, 0.0553], ["Si", 0.8336, 0.4993, 0.0552], ["Si", 0.0004, 0.8327, 0.055], ["Si", 0.0005, 0.3335, 0.0556], ["C", 0.1667, 0.5, 0.0691], ["C", 0.3333, 0.8333, 0.0691], ["C", 0.1667, 1.0, 0.0691], ["C", 0.3333, 0.3333, 0.0691], ["C", 0.5, 0.6667, 0.0691], ["C", 0.5, 0.1667, 0.0691], ["C", 0.6667, 0.5, 0.0691], ["C", 0.8333, 0.8333, 0.0691], ["C", 0.6667, 1.0, 0.0691], ["C", 0.8333, 0.3333, 0.0691], ["C", 0.0, 0.6667, 0.0691], ["C", 0.0, 0.1667, 0.0691], ["Si", 0.1667, 0.5, 0.1107], ["Si", 0.3333, 0.8333, 0.1107], ["Si", 0.1667, 1.0, 0.1107], ["Si", 0.3333, 0.3333, 0.1107], ["Si", 0.5, 0.6667, 0.1107], ["Si", 0.5, 0.1667, 0.1107], ["Si", 0.6667, 0.5, 0.1107], ["Si", 0.8333, 0.8333, 0.1107], ["Si", 0.6667, 1.0, 0.1107], ["Si", 0.8333, 0.3333, 0.1107], ["Si", 0.0, 0.6667, 0.1107], ["Si", 0.0, 0.1667, 0.1107], ["C", 0.1667, 0.6667, 0.1246], ["C", 0.3333, 0.0, 0.1246], ["C", 0.1667, 0.1667, 0.1246], ["C", 0.3333, 0.5, 0.1246], ["C", 0.5, 0.8333, 0.1246], ["C", 0.5, 0.3333, 0.1246], ["C", 0.6667, 0.6667, 0.1246], ["C", 0.8333, 0.0, 0.1246], ["C", 0.6667, 0.1667, 0.1246], ["C", 0.8333, 0.5, 0.1246], ["C", 0.0, 0.8333, 0.1246], ["C", 0.0, 0.3333, 0.1246], ["Si", 0.1667, 0.6667, 0.166], ["Si", 0.3333, 0.0, 0.166], ["Si", 0.1667, 0.1667, 0.166], ["Si", 0.3333, 0.5, 0.166], ["Si", 0.5, 0.8333, 0.166], ["Si", 0.5, 0.3333, 0.166], ["Si", 0.6667, 0.6667, 0.166], ["Si", 0.8333, 0.0, 0.166], ["Si", 0.6667, 0.1667, 0.166], ["Si", 0.8333, 0.5, 0.166], ["Si", 0.0, 0.8333, 0.166], ["Si", 0.0, 0.3333, 0.166], ["C", 1.0, 0.5, 0.1798], ["C", 0.1667, 0.8333, 0.1798], ["C", 0.0, 0.0, 0.1798], ["C", 0.1667, 0.3333, 0.1798], ["C", 0.3333, 0.6667, 0.1798], ["C", 0.3333, 0.1667, 0.1798], ["C", 0.5, 0.5, 0.1798], ["C", 0.6667, 0.8333, 0.1798], ["C", 0.5, 1.0, 0.1798], ["C", 0.6667, 0.3333, 0.1798], ["C", 0.8333, 0.6667, 0.1798], ["C", 0.8333, 0.1667, 0.1798], ["Si", 1.0, 0.5, 0.2214], ["Si", 0.1667, 0.8333, 0.2214], ["Si", 0.0, 0.0, 0.2214], ["Si", 0.1667, 0.3333, 0.2214], ["Si", 0.3333, 0.6667, 0.2214], ["Si", 0.3333, 0.1667, 0.2214], ["Si", 0.5, 0.5, 0.2214], ["Si", 0.6667, 0.8333, 0.2214], ["Si", 0.5, 1.0, 0.2214], ["Si", 0.6667, 0.3333, 0.2214], ["Si", 0.8333, 0.6667, 0.2214], ["Si", 0.8333, 0.1667, 0.2214], ["C", 0.1667, 0.6667, 0.2352], ["C", 0.3333, 0.0, 0.2352], ["C", 0.1667, 0.1667, 0.2352], ["C", 0.3333, 0.5, 0.2352], ["C", 0.5, 0.8333, 0.2352], ["C", 0.5, 0.3333, 0.2352], ["C", 0.6667, 0.6667, 0.2352], ["C", 0.8333, 0.0, 0.2352], ["C", 0.6667, 0.1667, 0.2352], ["C", 0.8333, 0.5, 0.2352], ["C", 0.0, 0.8333, 0.2352], ["C", 0.0, 0.3333, 0.2352], ["H", 0.1667, 0.6667, 0.2588], ["H", 0.3333, 0.0, 0.2588], ["H", 0.1667, 0.1667, 0.2588], ["H", 0.3333, 0.5, 0.2588], ["H", 0.5, 0.8333, 0.2588], ["H", 0.5, 0.3333, 0.2588], ["H", 0.6667, 0.6667, 0.2588], ["H", 0.8333, 0.0, 0.2588], ["H", 0.6667, 0.1667, 0.2588], ["H", 0.8333, 0.5, 0.2588], ["H", 0.0, 0.8333, 0.2588], ["H", 0.0, 0.3333, 0.2588], ["O", 0.1853, 0.8379, 0.6411], ["Si", 0.7042, 0.8244, 0.6717], ["O", 0.4949, 0.2011, 0.9266], ["O", 0.0437, 0.9567, 0.905], ["O", 0.6292, 0.0011, 0.7606], ["O", 0.3817, 0.8613, 0.7717], ["O", 0.7422, 0.4276, 0.7711], ["O", 0.0173, 0.5042, 0.6358], ["O", 0.9726, 0.1626, 0.741], ["O", 0.1751, 0.091, 0.8632], ["O", 0.7382, 0.9111, 0.7283], ["O", 0.505, 0.8223, 0.919], ["O", 0.9185, 0.9799, 0.8639], ["B", 0.3867, 0.2222, 0.9371], ["O", 0.0856, 0.2735, 0.7861], ["Si", 0.9297, 0.9479, 0.9301], ["O", 0.7674, 0.6767, 0.7839], ["O", 0.6668, 0.8192, 0.6367], ["B", 0.081, 0.2751, 0.7561], ["O", 0.1782, 0.3989, 0.7412], ["O", 0.9911, 0.9699, 0.9636], ["Si", 0.976, 0.243, 0.9419], ["O", 0.9133, 0.4588, 0.8707], ["O", 0.5202, 0.0381, 0.6384], ["Si", 0.2473, 0.2538, 0.6612], ["Si", 0.306, 0.7688, 0.8413], ["B", 0.5922, 0.1707, 0.6524], ["O", 0.4806, 0.3944, 0.8691], ["O", 0.8266, 0.6324, 0.6366], ["O", 0.6271, 0.5252, 0.915], ["O", 0.8253, 0.781, 0.6795], ["B", 0.8287, 0.8187, 0.7923], ["B", 0.8729, 0.9784, 0.8356], ["O", 0.3203, 0.1831, 0.6395], ["B", 0.2078, 0.2011, 0.8437], ["O", 0.8359, 0.3345, 0.6933], ["O", 0.5407, 0.068, 0.8013], ["Si", 0.186, 0.5539, 0.7415], ["O", 0.5241, 0.193, 0.842], ["B", 0.2239, 0.8691, 0.6708], ["O", 0.3221, 0.1664, 0.9634], ["Si", 0.3687, 0.6866, 0.9026], ["O", 0.8421, 0.1952, 0.9651], ["B", 0.3801, 0.8012, 0.7068], ["O", 0.1302, 0.2711, 0.843], ["O", 0.1353, 0.1392, 0.6844], ["Si", 0.9782, 0.5191, 0.8386], ["B", 0.0446, 0.0094, 0.8774], ["O", 0.5102, 0.3575, 0.7531], ["Si", 0.7441, 0.5284, 0.7986], ["O", 0.9944, 0.3599, 0.9171], ["Si", 0.9774, 0.4915, 0.6976], ["O", 0.3651, 0.6986, 0.9669], ["O", 0.6524, 0.8491, 0.9674], ["Si", 0.0163, 0.2585, 0.818], ["O", 0.029, 0.5271, 0.7312], ["O", 0.2799, 0.6203, 0.6385], ["O", 0.8754, 0.5605, 0.8202], ["O", 0.2081, 0.6119, 0.775], ["B", 0.1025, 0.0088, 0.6969], ["O", 0.0415, 0.5166, 0.9663], ["O", 0.3723, 0.7392, 0.8698], ["O", 0.3716, 0.7258, 0.8135], ["Si", 0.4629, 0.4447, 0.9013], ["B", 0.8707, 0.0622, 0.6501], ["O", 0.7788, 0.7946, 0.9266], ["B", 0.6937, 0.2637, 0.7014], ["O", 0.6519, 0.5033, 0.6822], ["O", 0.5413, 0.5542, 0.9635], ["O", 0.8425, 0.1588, 0.6361], ["O", 0.963, 0.0183, 0.6377], ["O", 0.7368, 0.3203, 0.914], ["B", 0.6399, 0.3535, 0.7508], ["O", 0.5063, 0.5131, 0.6367], ["O", 0.3179, 0.6739, 0.7222], ["Si", 0.9015, 0.4341, 0.9055], ["O", 0.2461, 0.1678, 0.7494], ["B", 0.3204, 0.7326, 0.7863], ["O", 0.1201, 0.5108, 0.6801], ["O", 0.9245, 0.0947, 0.9238], ["O", 0.1319, 0.6688, 0.8412], ["O", 0.9382, 0.6127, 0.6871], ["Si", 0.9073, 0.9896, 0.7402], ["B", 0.3744, 0.2592, 0.7504], ["Si", 0.1016, 0.6489, 0.9422], ["O", 0.5906, 0.1721, 0.6823], ["O", 0.1219, 0.3012, 0.9626], ["O", 0.173, 0.3189, 0.6387], ["O", 0.3497, 0.3072, 0.9213], ["B", 0.6353, 0.2836, 0.9351], ["O", 0.651, 0.2733, 0.7293], ["B", 0.1437, 0.5461, 0.6511], ["O", 0.3595, 0.9404, 0.8389], ["Si", 0.6915, 0.6359, 0.9426], ["O", 0.6552, 0.3008, 0.6373], ["O", 0.3115, 0.8258, 0.6839], ["Si", 0.4853, 0.3208, 0.8386], ["Si", 0.8131, 0.6287, 0.6717], ["O", 0.5512, 0.6838, 0.6832], ["O", 0.3944, 0.5501, 0.9014], ["O", 0.8767, 0.0963, 0.8227], ["Si", 0.5148, 0.5222, 0.6721], ["O", 0.8147, 0.6458, 0.9651], ["O", 0.8193, 0.8487, 0.8212], ["Si", 0.5081, 0.8422, 0.9536], ["O", 0.5045, 0.9844, 0.9652], ["O", 0.1704, 0.9368, 0.6873], ["B", 0.6256, 0.9345, 0.7343], ["O", 0.9613, 0.5931, 0.9208], ["O", 0.1507, 0.7949, 0.9622], ["B", 0.472, 0.0641, 0.8274], ["O", 0.004, 0.9509, 0.719], ["O", 0.2226, 0.6592, 0.9191], ["O", 0.6704, 0.3337, 0.9634], ["O", 0.9823, 0.3878, 0.8221], ["O", 0.5938, 0.4451, 0.8164], ["O", 0.5208, 0.9018, 0.7136], ["O", 0.7937, 0.0006, 0.6754], ["B", 0.5163, 0.9768, 0.7783], ["O", 0.9022, 0.9269, 0.7727], ["O", 0.365, 0.3842, 0.6823], ["O", 0.323, 0.2459, 0.8251]]}, "definitions": "The barrier for holes is the channel's valence edge less the insulator's, and that for electrons is the insulator's conduction edge less the channel's. By our own rule, the glass's valence edge passes over one filled level for every 20 anions, which in oxides usually puts it 0.2 to 0.7 eV under the highest, and with nitrogen can put it further. Its conduction edge passes over up to as many empty levels that are spread over fewer than ten atoms.", "run_times": ["r²SCAN and HSE06 on the channel's crystal (8 atoms): 8 s on 16 vCPUs (Intel Xeon).", "melt, quench and vibrations of the glass with PET-MAD, 6 runs (121 atoms): 1,122 to 1,188 s each on 4 vCPUs (Intel Xeon).", "r²SCAN relaxation of the glass in the DFT code, 6 runs (121 atoms): 136 to 361 s each on 16 vCPUs (AMD EPYC, Intel Xeon).", "levels of the glass in the DFT code, once with HSE06 and twice with dielectric-dependent PBE0, 6 runs (121 atoms): 180 to 384 s each on 16 vCPUs (AMD EPYC, Intel Xeon).", "melt and quench of the insulator on the channel with PET-MAD, 10 runs (290 atoms): 1,179 to 2,809 s each on 16 vCPUs (AMD EPYC).", "r²SCAN relaxation of the stack in the DFT code, 10 runs (386 atoms): 188 to 384 s each on 16 vCPUs (AMD EPYC, Intel Xeon)."]}